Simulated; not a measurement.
{"formula": "PbSnI4", "space_group": "C2/m", "property": "effective masses", "method": {"name": "r²SCAN+rVV10 without spin–orbit coupling or phonons, as the bare bands' conductivity masses, averaged over each edge's carriers at 300 K", "program": "The DFT code and BoltzTraP2 26.3.1", "known_error": "Without spin–orbit coupling, masses in compounds of Tl, Pb, Bi, Po or At can be far off, and in our tests on two lead chalcogenides were about four times the measured ones or more."}, "notes": ["The layers lie in the bc plane.", "A carrier's mass is the harmonic mean over directions.", "The distance to the next band is the least at one k-point, among the states within 0.1 eV of the edge.", "Spin–orbit coupling on its heavy atoms can change the masses markedly.", "Coordinates of k are in the reciprocal axes of the conventional cell.", "The remaining notes are on the crystal's structure and ground state.", "Without spin–orbit coupling, the gap in r²SCAN+rVV10 of a halide of Tl or Pb is typically about 10% too narrow.", "With spin–orbit coupling a gap in r²SCAN+rVV10 is usually too narrow, so it needn't be nearer the real one than the gap without."], "structure": {"cell": {"a": 16.118, "b": 4.516, "c": 7.825, "beta": 119.05}, "sites": [["Pb", "2a", 0, 0, 0], ["Sn", "2d", 0, 0.5, 0.5], ["I", "4i", 0.1324, 0, 0.4701], ["I", "4i", 0.3667, 0, 0.0378]], "relaxed_in": "r²SCAN+rVV10", "starting_structure": "a calculated one from the Alexandria database"}, "values": {"electron_mass_mₑ": 0.37, "electron_masses_by_direction_mₑ": {"along b": 0.26, "along c": 0.28, "normal to the bc plane": 1.4}, "electron_mass_within_layers_mₑ": 0.27, "electron_density_of_states_mass_mₑ": 0.43, "effective_density_of_conduction_states_at_300_K_per_cm3": 7.1e+18, "conduction_bottom_at": "zone-boundary point k = (1, 0, 0)", "distance_to_the_next_conduction_band_eV": 0.5, "hole_mass_mₑ": 1.2, "hole_masses_by_direction_mₑ": {"at 14° from a": 0.87, "along b": 1.2, "at 14° from the normal to the ab plane": 1.8}, "hole_mass_within_layers_mₑ": 1.4, "hole_density_of_states_mass_mₑ": 1.9, "effective_density_of_valence_states_at_300_K_per_cm3": 6.6e+19, "valence_top_at": "zone-boundary point k = (1, 0, 0)", "distance_to_the_next_valence_band_eV": 0.44}, "ground_state": {"method": "r²SCAN+rVV10", "program": "dft", "energy_above_hull_meV_per_atom": 0, "magnetic_order": "none"}, "run_times": {"this_property": ["r²SCAN+rVV10 single point with band energies, 2 runs (6 atoms, 45 k-points): 8 s (bands at 22 k-points) and 11 s (bands at 70 k-points) on 4 vCPUs (AMD EPYC).", "r²SCAN+rVV10 single point with band energies, 4 runs (6 atoms, 45 k-points): from 7 s (bands at 264 k-points) to 29 s (bands at 282 k-points) on 16 vCPUs, summing to 59 s.", "BoltzTraP2, band interpolation and Boltzmann transport (6 atoms, 3 bands, 602 irreducible k-points): 25 s on 4 vCPUs (Intel Xeon).", "Together these used 19 vCPU-minutes."]}}